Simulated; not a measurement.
{"series": "On LaF₃(0001), GaL₃ hands one L to one La atom, and leaves with one of the surface's halogen atoms", "what_changes": "the ligand L", "about": "These values are gathered from the members' own records, and the series may have further members that aren't given here. A pair of members is compared in the methods that have both. The methods disagree on it if two put it in opposite orders, each by more than any stated margin, and it's otherwise too close to tell if one is within that margin. Signs are counted likewise. A percentage is null where the mean size is within the margin. Agreement between methods doesn't show that they're right.", "quantities": [{"quantity": "the barrier from the lowest earlier minimum on the surface to the saddle, in eV", "methods_and_checks": ["A model of a step in thermal atomic layer etching. Materials and reagents are varied systematically, so this pair needn't be a known or workable etch. A star marks what is bound to the surface. Each gas is the one written molecule, though some would condense or form dimers, as those of Al and Ga do strongly. Plane-wave PAW DFT on slabs in the DFT code, with no zero-point terms. A learned potential proposed the structures, r²SCAN+rVV10 converged them, and any other method is a single point on those. This sort missed our check against the temperatures at which chlorosilanes begin to exchange Cl for F on fluoride powders, which tests only an order. Over 14 cases, the path's highest point over the free reagent in r²SCAN+rVV10 put 16 of 22 like pairs (73%) in the measured order, where the mark was 75% and chance gives 50%. No other reagent or sort of surface was tested. Si(CH₃)₄, which doesn't react, lay above SiCl₄ on 5 of the 5 fluorides that have both values, where the mark was 5 of 6. No single step's measured barrier was found. RPBE has no dispersion term, so can put a state that dispersion binds, as it does a large adsorbed molecule, far too high. The methods' agreement is therefore also counted without it. A search with twice the effort and another seed led DFT to a highest saddle or a product over 0.1 eV lower in 8 of 28 repeated cases (by up to 1.19 eV), and to another sort of outcome in 3. On bare oxides alone, it found a lower one in 4 of 7. "], "members": [{"member": "CH₃", "note": "F* + Ga(CH₃)₃ → CH₃* + GaF(CH₃)₂. Ga goes to a bridging F that isn't bonded to that La atom. The Ga–F bond is already made at the path's start, and its forming may have a barrier. In r²SCAN+rVV10 this path's own products lie 1.0 eV above the saddle. Once the gas had left, the ligand moved to another atom.", "r²SCAN+rVV10": 1.74, "HSE06-D3(BJ)": 1.79, "rev-vdW-DF2": 1.66, "RPBE": 1.64, "ωB97M-V": 1.81}, {"member": "Cl", "note": "F* + GaCl₃ → Cl* + GaFCl₂. Ga goes to a bridging F that isn't bonded to that La atom. The Ga–F bond is already made at the path's start, and its forming may have a barrier. In r²SCAN+rVV10 this path's own products lie 0.9 eV above the saddle. In r²SCAN+rVV10 another proposed path, which wasn't followed, has a saddle 0.7 eV lower. Its own record lists a doubt.", "r²SCAN+rVV10": 1.08, "HSE06-D3(BJ)": 1.12, "rev-vdW-DF2": 1.11, "RPBE": 1.23, "ωB97M-V": 1.08}, {"member": "NMe₂", "note": "F* + Ga(NMe₂)₃ → NMe₂* + GaF(NMe₂)₂. NMe₂ is dimethylamide. Ga goes to a bridging F that isn't bonded to that La atom. The Ga–F bond is already made at the path's start, and its forming may have a barrier. In r²SCAN+rVV10 this path's own products lie 1.4 eV above the saddle.", "r²SCAN+rVV10": 1.65, "HSE06-D3(BJ)": 1.7, "rev-vdW-DF2": 1.58, "RPBE": 1.53, "ωB97M-V": 1.75}], "agreement": {"margin": 0.03, "all methods but RPBE": {"on_each_member's_sign": {"agree": 3, "disagree": 0}, "on_each_pair's_order": {"agree": 3, "disagree": 0}}, "all methods": {"on_each_member's_sign": {"agree": 3, "disagree": 0}, "on_each_pair's_order": {"agree": 3, "disagree": 0}}, "HSE06-D3(BJ) against r²SCAN+rVV10": {"on_each_member's_sign": {"agree": 3, "disagree": 0}, "on_each_pair's_order": {"agree": 3, "disagree": 0}, "mean_difference": 0.0467, "mean_absolute_difference_as_percent_of_the_mean_size": 3.1, "mean_absolute_difference_in_changes_between_members_as_percent_of_their_mean_size": 1.5}, "rev-vdW-DF2 against r²SCAN+rVV10": {"on_each_member's_sign": {"agree": 3, "disagree": 0}, "on_each_pair's_order": {"agree": 3, "disagree": 0}, "mean_difference": -0.04, "mean_absolute_difference_as_percent_of_the_mean_size": 4.0, "mean_absolute_difference_in_changes_between_members_as_percent_of_their_mean_size": 16.7}, "ωB97M-V against r²SCAN+rVV10": {"on_each_member's_sign": {"agree": 3, "disagree": 0}, "on_each_pair's_order": {"agree": 3, "disagree": 0}, "mean_difference": 0.0567, "mean_absolute_difference_as_percent_of_the_mean_size": 3.8, "mean_absolute_difference_in_changes_between_members_as_percent_of_their_mean_size": 15.2}, "RPBE against r²SCAN+rVV10": {"on_each_member's_sign": {"agree": 3, "disagree": 0}, "on_each_pair's_order": {"agree": 3, "disagree": 0}, "mean_difference": -0.0233, "mean_absolute_difference_as_percent_of_the_mean_size": 8.3, "mean_absolute_difference_in_changes_between_members_as_percent_of_their_mean_size": 40.9}}}, {"quantity": "the largest rise on the whole way from the reactants to the products, any desorption included, in eV", "methods_and_checks": ["A model of a step in thermal atomic layer etching. Materials and reagents are varied systematically, so this pair needn't be a known or workable etch. A star marks what is bound to the surface. Each gas is the one written molecule, though some would condense or form dimers, as those of Al and Ga do strongly. Plane-wave PAW DFT on slabs in the DFT code, with no zero-point terms. A learned potential proposed the structures, r²SCAN+rVV10 converged them, and any other method is a single point on those. This sort missed our check against the temperatures at which chlorosilanes begin to exchange Cl for F on fluoride powders, which tests only an order. Over 14 cases, the path's highest point over the free reagent in r²SCAN+rVV10 put 16 of 22 like pairs (73%) in the measured order, where the mark was 75% and chance gives 50%. No other reagent or sort of surface was tested. Si(CH₃)₄, which doesn't react, lay above SiCl₄ on 5 of the 5 fluorides that have both values, where the mark was 5 of 6. No single step's measured barrier was found. RPBE has no dispersion term, so can put a state that dispersion binds, as it does a large adsorbed molecule, far too high. The methods' agreement is therefore also counted without it. A search with twice the effort and another seed led DFT to a highest saddle or a product over 0.1 eV lower in 8 of 28 repeated cases (by up to 1.19 eV), and to another sort of outcome in 3. On bare oxides alone, it found a lower one in 4 of 7. "], "members": [{"member": "CH₃", "note": "F* + Ga(CH₃)₃ → CH₃* + GaF(CH₃)₂. Ga goes to a bridging F that isn't bonded to that La atom. The Ga–F bond is already made at the path's start, and its forming may have a barrier. In r²SCAN+rVV10 this path's own products lie 1.0 eV above the saddle. Once the gas had left, the ligand moved to another atom.", "r²SCAN+rVV10": 2.71, "HSE06-D3(BJ)": 2.7, "rev-vdW-DF2": 2.38, "RPBE": 1.86, "ωB97M-V": 2.73}, {"member": "Cl", "note": "F* + GaCl₃ → Cl* + GaFCl₂. Ga goes to a bridging F that isn't bonded to that La atom. The Ga–F bond is already made at the path's start, and its forming may have a barrier. In r²SCAN+rVV10 this path's own products lie 0.9 eV above the saddle. In r²SCAN+rVV10 another proposed path, which wasn't followed, has a saddle 0.7 eV lower. In r²SCAN+rVV10 it is the leaving molecule's desorption (with any later settling of the surface), after the exchange, from the most strongly bound state that a separate search found, into which no path was calculated. Along the path alone it's 1.96 eV. Its own record lists a doubt.", "r²SCAN+rVV10": 2.11, "HSE06-D3(BJ)": 2.11, "rev-vdW-DF2": 1.72, "RPBE": 1.23, "ωB97M-V": 2.09}, {"member": "NMe₂", "note": "F* + Ga(NMe₂)₃ → NMe₂* + GaF(NMe₂)₂. NMe₂ is dimethylamide. Ga goes to a bridging F that isn't bonded to that La atom. The Ga–F bond is already made at the path's start, and its forming may have a barrier. In r²SCAN+rVV10 this path's own products lie 1.4 eV above the saddle.", "r²SCAN+rVV10": 3.01, "HSE06-D3(BJ)": 2.98, "rev-vdW-DF2": 2.61, "RPBE": 1.87, "ωB97M-V": 3.06}], "agreement": {"margin": 0.03, "all methods but RPBE": {"on_each_member's_sign": {"agree": 3, "disagree": 0}, "on_each_pair's_order": {"agree": 3, "disagree": 0}}, "all methods": {"on_each_member's_sign": {"agree": 3, "disagree": 0}, "on_each_pair's_order": {"agree": 2, "disagree": 0, "too_close_to_tell": 1}}, "HSE06-D3(BJ) against r²SCAN+rVV10": {"on_each_member's_sign": {"agree": 3, "disagree": 0}, "on_each_pair's_order": {"agree": 3, "disagree": 0}, "mean_difference": -0.0133, "mean_absolute_difference_as_percent_of_the_mean_size": 0.5, "mean_absolute_difference_in_changes_between_members_as_percent_of_their_mean_size": 3.3}, "rev-vdW-DF2 against r²SCAN+rVV10": {"on_each_member's_sign": {"agree": 3, "disagree": 0}, "on_each_pair's_order": {"agree": 3, "disagree": 0}, "mean_difference": -0.373, "mean_absolute_difference_as_percent_of_the_mean_size": 14.3, "mean_absolute_difference_in_changes_between_members_as_percent_of_their_mean_size": 7.8}, "ωB97M-V against r²SCAN+rVV10": {"on_each_member's_sign": {"agree": 3, "disagree": 0}, "on_each_pair's_order": {"agree": 3, "disagree": 0}, "mean_difference": 0.0167, "mean_absolute_difference_as_percent_of_the_mean_size": 1.1, "mean_absolute_difference_in_changes_between_members_as_percent_of_their_mean_size": 7.8}, "RPBE against r²SCAN+rVV10": {"on_each_member's_sign": {"agree": 3, "disagree": 0}, "on_each_pair's_order": {"agree": 2, "disagree": 0, "too_close_to_tell": 1}, "mean_difference": -0.957, "mean_absolute_difference_as_percent_of_the_mean_size": 36.7, "mean_absolute_difference_in_changes_between_members_as_percent_of_their_mean_size": 32.2}}}, {"quantity": "the saddle's energy from the gas, in eV", "methods_and_checks": ["A model of a step in thermal atomic layer etching. Materials and reagents are varied systematically, so this pair needn't be a known or workable etch. A star marks what is bound to the surface. Each gas is the one written molecule, though some would condense or form dimers, as those of Al and Ga do strongly. Plane-wave PAW DFT on slabs in the DFT code, with no zero-point terms. A learned potential proposed the structures, r²SCAN+rVV10 converged them, and any other method is a single point on those. This sort missed our check against the temperatures at which chlorosilanes begin to exchange Cl for F on fluoride powders, which tests only an order. Over 14 cases, the path's highest point over the free reagent in r²SCAN+rVV10 put 16 of 22 like pairs (73%) in the measured order, where the mark was 75% and chance gives 50%. No other reagent or sort of surface was tested. Si(CH₃)₄, which doesn't react, lay above SiCl₄ on 5 of the 5 fluorides that have both values, where the mark was 5 of 6. No single step's measured barrier was found. RPBE has no dispersion term, so can put a state that dispersion binds, as it does a large adsorbed molecule, far too high. The methods' agreement is therefore also counted without it. A search with twice the effort and another seed led DFT to a highest saddle or a product over 0.1 eV lower in 8 of 28 repeated cases (by up to 1.19 eV), and to another sort of outcome in 3. On bare oxides alone, it found a lower one in 4 of 7. "], "members": [{"member": "CH₃", "note": "F* + Ga(CH₃)₃ → CH₃* + GaF(CH₃)₂. Ga goes to a bridging F that isn't bonded to that La atom. The Ga–F bond is already made at the path's start, and its forming may have a barrier. In r²SCAN+rVV10 this path's own products lie 1.0 eV above the saddle. Once the gas had left, the ligand moved to another atom.", "r²SCAN+rVV10": 0.66, "HSE06-D3(BJ)": 0.69, "rev-vdW-DF2": 0.88, "RPBE": 1.86, "ωB97M-V": 0.74}, {"member": "Cl", "note": "F* + GaCl₃ → Cl* + GaFCl₂. Ga goes to a bridging F that isn't bonded to that La atom. The Ga–F bond is already made at the path's start, and its forming may have a barrier. In r²SCAN+rVV10 this path's own products lie 0.9 eV above the saddle. In r²SCAN+rVV10 another proposed path, which wasn't followed, has a saddle 0.7 eV lower. Its own record lists a doubt.", "r²SCAN+rVV10": -0.68, "HSE06-D3(BJ)": -0.7, "rev-vdW-DF2": -0.3, "RPBE": 0.75, "ωB97M-V": -0.67}, {"member": "NMe₂", "note": "F* + Ga(NMe₂)₃ → NMe₂* + GaF(NMe₂)₂. NMe₂ is dimethylamide. Ga goes to a bridging F that isn't bonded to that La atom. The Ga–F bond is already made at the path's start, and its forming may have a barrier. In r²SCAN+rVV10 this path's own products lie 1.4 eV above the saddle.", "r²SCAN+rVV10": -0.21, "HSE06-D3(BJ)": -0.2, "rev-vdW-DF2": 0.13, "RPBE": 1.87, "ωB97M-V": -0.15}], "agreement": {"margin": 0.03, "all methods but RPBE": {"on_each_member's_sign": {"agree": 2, "disagree": 1}, "on_each_pair's_order": {"agree": 3, "disagree": 0}}, "all methods": {"on_each_member's_sign": {"agree": 1, "disagree": 2}, "on_each_pair's_order": {"agree": 2, "disagree": 0, "too_close_to_tell": 1}}, "HSE06-D3(BJ) against r²SCAN+rVV10": {"on_each_member's_sign": {"agree": 3, "disagree": 0}, "on_each_pair's_order": {"agree": 3, "disagree": 0}, "mean_difference": 0.00667, "mean_absolute_difference_as_percent_of_the_mean_size": 3.9, "mean_absolute_difference_in_changes_between_members_as_percent_of_their_mean_size": 3.7}, "rev-vdW-DF2 against r²SCAN+rVV10": {"on_each_member's_sign": {"agree": 2, "disagree": 1}, "on_each_pair's_order": {"agree": 3, "disagree": 0}, "mean_difference": 0.313, "mean_absolute_difference_as_percent_of_the_mean_size": 60.6, "mean_absolute_difference_in_changes_between_members_as_percent_of_their_mean_size": 11.9}, "ωB97M-V against r²SCAN+rVV10": {"on_each_member's_sign": {"agree": 3, "disagree": 0}, "on_each_pair's_order": {"agree": 3, "disagree": 0}, "mean_difference": 0.05, "mean_absolute_difference_as_percent_of_the_mean_size": 9.7, "mean_absolute_difference_in_changes_between_members_as_percent_of_their_mean_size": 5.2}, "RPBE against r²SCAN+rVV10": {"on_each_member's_sign": {"agree": 1, "disagree": 2}, "on_each_pair's_order": {"agree": 2, "disagree": 0, "too_close_to_tell": 1}, "mean_difference": 1.57, "mean_absolute_difference_as_percent_of_the_mean_size": 303.9, "mean_absolute_difference_in_changes_between_members_as_percent_of_their_mean_size": 65.7}}}, {"quantity": "the adsorption energy, in eV", "methods_and_checks": ["A model of a step in thermal atomic layer etching. Materials and reagents are varied systematically, so this pair needn't be a known or workable etch. A star marks what is bound to the surface. Each gas is the one written molecule, though some would condense or form dimers, as those of Al and Ga do strongly. Plane-wave PAW DFT on slabs in the DFT code, with no zero-point terms. A learned potential proposed the structures, r²SCAN+rVV10 converged them, and any other method is a single point on those. This sort missed our check against the temperatures at which chlorosilanes begin to exchange Cl for F on fluoride powders, which tests only an order. Over 14 cases, the path's highest point over the free reagent in r²SCAN+rVV10 put 16 of 22 like pairs (73%) in the measured order, where the mark was 75% and chance gives 50%. No other reagent or sort of surface was tested. Si(CH₃)₄, which doesn't react, lay above SiCl₄ on 5 of the 5 fluorides that have both values, where the mark was 5 of 6. No single step's measured barrier was found. RPBE has no dispersion term, so can put a state that dispersion binds, as it does a large adsorbed molecule, far too high. The methods' agreement is therefore also counted without it. A search with twice the effort and another seed led DFT to a highest saddle or a product over 0.1 eV lower in 8 of 28 repeated cases (by up to 1.19 eV), and to another sort of outcome in 3. On bare oxides alone, it found a lower one in 4 of 7. "], "members": [{"member": "CH₃", "note": "F* + Ga(CH₃)₃ → CH₃* + GaF(CH₃)₂. The gas is bound as an adduct, by its Ga to the surface's F. Once the gas had left, the ligand moved to another atom.", "r²SCAN+rVV10": -1.08, "HSE06-D3(BJ)": -1.1, "rev-vdW-DF2": -0.78, "RPBE": 0.22, "ωB97M-V": -1.07}, {"member": "Cl", "note": "F* + GaCl₃ → Cl* + GaFCl₂. The gas is bound as an adduct, by its Ga to the surface's F. Its own record lists a doubt.", "r²SCAN+rVV10": -1.76, "HSE06-D3(BJ)": -1.82, "rev-vdW-DF2": -1.4, "RPBE": -0.47, "ωB97M-V": -1.75}, {"member": "NMe₂", "note": "F* + Ga(NMe₂)₃ → NMe₂* + GaF(NMe₂)₂. NMe₂ is dimethylamide. The gas is bound as an adduct, by its Ga to the surface's F.", "r²SCAN+rVV10": -1.86, "HSE06-D3(BJ)": -1.9, "rev-vdW-DF2": -1.45, "RPBE": 0.34, "ωB97M-V": -1.9}], "agreement": {"margin": 0.03, "all methods but RPBE": {"on_each_member's_sign": {"agree": 3, "disagree": 0}, "on_each_pair's_order": {"agree": 3, "disagree": 0}}, "all methods": {"on_each_member's_sign": {"agree": 1, "disagree": 2}, "on_each_pair's_order": {"agree": 1, "disagree": 2}}, "HSE06-D3(BJ) against r²SCAN+rVV10": {"on_each_member's_sign": {"agree": 3, "disagree": 0}, "on_each_pair's_order": {"agree": 3, "disagree": 0}, "mean_difference": -0.04, "mean_absolute_difference_as_percent_of_the_mean_size": 2.6, "mean_absolute_difference_in_changes_between_members_as_percent_of_their_mean_size": 5.1}, "rev-vdW-DF2 against r²SCAN+rVV10": {"on_each_member's_sign": {"agree": 3, "disagree": 0}, "on_each_pair's_order": {"agree": 3, "disagree": 0}, "mean_difference": 0.357, "mean_absolute_difference_as_percent_of_the_mean_size": 22.8, "mean_absolute_difference_in_changes_between_members_as_percent_of_their_mean_size": 14.1}, "ωB97M-V against r²SCAN+rVV10": {"on_each_member's_sign": {"agree": 3, "disagree": 0}, "on_each_pair's_order": {"agree": 3, "disagree": 0}, "mean_difference": -0.00667, "mean_absolute_difference_as_percent_of_the_mean_size": 1.3, "mean_absolute_difference_in_changes_between_members_as_percent_of_their_mean_size": 6.4}, "RPBE against r²SCAN+rVV10": {"on_each_member's_sign": {"agree": 1, "disagree": 2}, "on_each_pair's_order": {"agree": 1, "disagree": 2}, "mean_difference": 1.6, "mean_absolute_difference_as_percent_of_the_mean_size": 101.9, "mean_absolute_difference_in_changes_between_members_as_percent_of_their_mean_size": 116.7}}}, {"quantity": "the reaction energy, in eV", "methods_and_checks": ["A model of a step in thermal atomic layer etching. Materials and reagents are varied systematically, so this pair needn't be a known or workable etch. A star marks what is bound to the surface. Each gas is the one written molecule, though some would condense or form dimers, as those of Al and Ga do strongly. Plane-wave PAW DFT on slabs in the DFT code, with no zero-point terms. A learned potential proposed the structures, r²SCAN+rVV10 converged them, and any other method is a single point on those. This sort missed our check against the temperatures at which chlorosilanes begin to exchange Cl for F on fluoride powders, which tests only an order. Over 14 cases, the path's highest point over the free reagent in r²SCAN+rVV10 put 16 of 22 like pairs (73%) in the measured order, where the mark was 75% and chance gives 50%. No other reagent or sort of surface was tested. Si(CH₃)₄, which doesn't react, lay above SiCl₄ on 5 of the 5 fluorides that have both values, where the mark was 5 of 6. No single step's measured barrier was found. RPBE has no dispersion term, so can put a state that dispersion binds, as it does a large adsorbed molecule, far too high. The methods' agreement is therefore also counted without it. A search with twice the effort and another seed led DFT to a highest saddle or a product over 0.1 eV lower in 8 of 28 repeated cases (by up to 1.19 eV), and to another sort of outcome in 3. On bare oxides alone, it found a lower one in 4 of 7. "], "members": [{"member": "CH₃", "note": "F* + Ga(CH₃)₃ → CH₃* + GaF(CH₃)₂. Once the gas had left, the ligand moved to another atom.", "r²SCAN+rVV10": 1.63, "HSE06-D3(BJ)": 1.6, "rev-vdW-DF2": 1.6, "RPBE": 1.73, "ωB97M-V": 1.66}, {"member": "Cl", "note": "F* + GaCl₃ → Cl* + GaFCl₂. Its own record lists a doubt.", "r²SCAN+rVV10": 0.2, "HSE06-D3(BJ)": 0.13, "rev-vdW-DF2": 0.24, "RPBE": 0.39, "ωB97M-V": 0.15}, {"member": "NMe₂", "note": "F* + Ga(NMe₂)₃ → NMe₂* + GaF(NMe₂)₂. NMe₂ is dimethylamide. The surface after is in the lowest form that was found with the ligand on that atom, and not the path's own.", "r²SCAN+rVV10": 1.08, "rev-vdW-DF2": 1.05, "RPBE": 1.33, "HSE06-D3(BJ)": 0.99, "ωB97M-V": 1.05}], "agreement": {"margin": 0.03, "all methods but RPBE": {"on_each_member's_sign": {"agree": 3, "disagree": 0}, "on_each_pair's_order": {"agree": 3, "disagree": 0}}, "all methods": {"on_each_member's_sign": {"agree": 3, "disagree": 0}, "on_each_pair's_order": {"agree": 3, "disagree": 0}}, "HSE06-D3(BJ) against r²SCAN+rVV10": {"on_each_member's_sign": {"agree": 3, "disagree": 0}, "on_each_pair's_order": {"agree": 3, "disagree": 0}, "mean_difference": -0.0633, "mean_absolute_difference_as_percent_of_the_mean_size": 6.5, "mean_absolute_difference_in_changes_between_members_as_percent_of_their_mean_size": 4.2}, "rev-vdW-DF2 against r²SCAN+rVV10": {"on_each_member's_sign": {"agree": 3, "disagree": 0}, "on_each_pair's_order": {"agree": 3, "disagree": 0}, "mean_difference": -0.00667, "mean_absolute_difference_as_percent_of_the_mean_size": 3.4, "mean_absolute_difference_in_changes_between_members_as_percent_of_their_mean_size": 4.9}, "ωB97M-V against r²SCAN+rVV10": {"on_each_member's_sign": {"agree": 3, "disagree": 0}, "on_each_pair's_order": {"agree": 3, "disagree": 0}, "mean_difference": -0.0167, "mean_absolute_difference_as_percent_of_the_mean_size": 3.8, "mean_absolute_difference_in_changes_between_members_as_percent_of_their_mean_size": 5.6}, "RPBE against r²SCAN+rVV10": {"on_each_member's_sign": {"agree": 3, "disagree": 0}, "on_each_pair's_order": {"agree": 3, "disagree": 0}, "mean_difference": 0.18, "mean_absolute_difference_as_percent_of_the_mean_size": 18.6, "mean_absolute_difference_in_changes_between_members_as_percent_of_their_mean_size": 10.5}}}]}